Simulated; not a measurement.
{"material": "amorphous Si₀.₈Ga₀.₂O₁.₉ on InAs", "family": "amorphous insulators on silicon, germanium and other cubic channels", "design": {"channel": "InAs", "host": "Si", "guest": "Ga", "share": 0.2, "nitrogen": 0}, "what": "one periodic stack of amorphous Si₀.₈Ga₀.₂O₁.₉ and InAs(001), with two interfaces", "formula": "Ga12In48As40O126Si48", "method": "A stack is periodic, with two abrupt interfaces on InAs(001), and has no native oxide, interlayer, hydrogen or fixed charge. Both of the channel's faces end in In. The insulator has just enough extra anions to take the electrons of the faces' cut bonds. The insulator was melted and quenched between the faces by the learned potential PET-MAD, with every mass set to 25 u, under restraints that keep the channel whole, its back bonds free of anions, the anions apart and the film unpolarised. Then r²SCAN relaxed it for up to about eight steps at one k-point, with the channel's inner planes held, and lined up the two sides by the potentials at their atoms. The insulator's edges are medians over 6 cells of the glass alone, which PET-MAD quenched and r²SCAN relaxed. They are from PBE0 with 1/ε∞ of exact exchange, in one snapshot of PET-MAD's zero-point and 300 K vibrations. The channel's edges are HSE06's at r²SCAN's lattice, with the valence edge raised as spin–orbit coupling raises r²SCAN's. The code is our DFT code, but for the channel's lattice and spin–orbit shift and the glass's ε∞, which are VASP's.", "check_against_measurements": {"summary": "This method failed its check, against internal photoemission from one group on 12 channels and photoemission from seven groups on silicon. Between channels, a change in the insulator's conduction edge over the channel's valence edge was 0.68 eV off (root mean square), where 0.5 was allowed and predicting no change gives 0.70. A change of insulator was 0.69 eV off for electrons, against 0.64, and 0.87 for holes, against 0.92. Without silica, both were about twice as far off as predicting no change. Against internal photoemission, the conduction edges of insulators other than silica lay 0.5 eV too low on silicon, on average, and 0.5 eV too high on germanium. Barriers for holes were 0.7 eV too high on average, and Al₂O₃'s and HfO₂'s on silicon 0.9 to 2.3 eV too high. Nine of the alloy channels weren't compared, SiGe among them. The channel's gap, which the barrier for electrons subtracts, is unchecked, as are the density, the permittivity and the bonds.", "properties": {}}, "caveats": ["The potential feels no long-range field, and it sets where the ions near the interface end up, and so the interface's dipole. Melting eight pairs again in r²SCAN moved their mean barriers by up to 0.7 eV, and the standard errors leave that out.", "A stack has a gap if r²SCAN gives it over 0.3 eV at its one k-point. The others are averaged in, and the mean is unsound if they are the majority.", "By our own rule, a cell is partly crystallised if its cations' strongest Bragg peak is over half a perfect crystal's. Glassy ones have 0.15 to 0.4 of it, and some lie between.", "The hybrid's gaps of these glasses can miss those of real films by about 2 eV either way. Silica's is 9.9 eV against a measured 8.9 (Afanas'ev and Stesmans, 2000)."], "this_stack": {"electron_barrier_ev": 4.361, "hole_barrier_ev": 3.623, "r2scan_gap_at_one_k_point_ev": 1.101}, "mean_of_all_stacks": {"electron_barrier_ev": 4.31, "hole_barrier_ev": 3.673, "percent_with_a_gap": 90.0}, "partly_crystallised": false, "strongest_bragg_peak_of_the_cations": 0.132, "mean_atom_of_the_channel_faces": {"bonds_to_insulator_anions": 2.188, "bonds_to_insulator_cations": 0.125, "bonds_along_the_face": 0.0, "share_with_under_four_bonds": 0.062}, "largest_force_left_ev_angstrom": 0.184, "quench_ps": 13.8, "structure_from_learned_potential": {"lattice_angstrom": [[12.219, 0.0, 0.0], [0.0, 12.219, 0.0], [0.0, 0.0, 34.384]], "sites_fractional": [["In", 0.0494, 0.0556, 0.4426], ["In", 0.2856, 0.2341, 0.4431], ["In", 0.0364, 0.518, 0.4313], ["In", 0.2188, 0.7485, 0.4394], ["In", 0.518, 0.04, 0.4503], ["In", 0.7337, 0.2646, 0.4341], ["In", 0.4597, 0.465, 0.4291], ["In", 0.7248, 0.7496, 0.4606], ["As", 0.1408, 0.3636, 0.3977], ["As", 0.3897, 0.1133, 0.3934], ["As", 0.1113, 0.8883, 0.3963], ["As", 0.3676, 0.6391, 0.3985], ["As", 0.6151, 0.3793, 0.3877], ["As", 0.8791, 0.1343, 0.4016], ["As", 0.6285, 0.8794, 0.4071], ["As", 0.8738, 0.6385, 0.4056], ["In", 0.0017, 0.2547, 0.3545], ["In", 0.2504, 0.9972, 0.353], ["In", 0.9933, 0.7483, 0.3543], ["In", 0.2497, 0.5028, 0.3542], ["In", 0.4955, 0.2443, 0.3496], ["In", 0.7537, 0.9979, 0.3582], ["In", 0.5071, 0.7587, 0.3569], ["In", 0.7607, 0.511, 0.3551], ["As", 0.125, 0.125, 0.3109], ["As", 0.375, 0.375, 0.3109], ["As", 0.125, 0.625, 0.3109], ["As", 0.375, 0.875, 0.3109], ["As", 0.625, 0.125, 0.3109], ["As", 0.875, 0.375, 0.3109], ["As", 0.625, 0.625, 0.3109], ["As", 0.875, 0.875, 0.3109], ["In", 0.0, 0.0, 0.2665], ["In", 0.25, 0.25, 0.2665], ["In", 0.0, 0.5, 0.2665], ["In", 0.25, 0.75, 0.2665], ["In", 0.5, 0.0, 0.2665], ["In", 0.75, 0.25, 0.2665], ["In", 0.5, 0.5, 0.2665], ["In", 0.75, 0.75, 0.2665], ["As", 0.125, 0.375, 0.2221], ["As", 0.375, 0.125, 0.2221], ["As", 0.125, 0.875, 0.2221], ["As", 0.375, 0.625, 0.2221], ["As", 0.625, 0.375, 0.2221], ["As", 0.875, 0.125, 0.2221], ["As", 0.625, 0.875, 0.2221], ["As", 0.875, 0.625, 0.2221], ["In", 0.0, 0.25, 0.1777], ["In", 0.25, 0.0, 0.1777], ["In", 0.0, 0.75, 0.1777], ["In", 0.25, 0.5, 0.1777], ["In", 0.5, 0.25, 0.1777], ["In", 0.75, 0.0, 0.1777], ["In", 0.5, 0.75, 0.1777], ["In", 0.75, 0.5, 0.1777], ["As", 0.125, 0.125, 0.1333], ["As", 0.375, 0.375, 0.1333], ["As", 0.125, 0.625, 0.1333], ["As", 0.375, 0.875, 0.1333], ["As", 0.625, 0.125, 0.1333], ["As", 0.875, 0.375, 0.1333], ["As", 0.625, 0.625, 0.1333], ["As", 0.875, 0.875, 0.1333], ["In", 0.0011, 0.0008, 0.0893], ["In", 0.2425, 0.2558, 0.0889], ["In", 0.9975, 0.5022, 0.0889], ["In", 0.2472, 0.754, 0.0901], ["In", 0.5008, 0.998, 0.089], ["In", 0.7477, 0.256, 0.0894], ["In", 0.4973, 0.5085, 0.0881], ["In", 0.7436, 0.7555, 0.087], ["As", 0.1251, 0.3838, 0.0431], ["As", 0.3694, 0.1244, 0.0477], ["As", 0.1458, 0.8973, 0.0456], ["As", 0.3765, 0.6418, 0.0443], ["As", 0.6411, 0.3971, 0.0461], ["As", 0.8809, 0.1334, 0.0455], ["As", 0.6233, 0.8841, 0.0406], ["As", 0.8796, 0.6348, 0.0446], ["In", 0.0021, 0.2546, 0.9994], ["In", 0.288, 0.0029, 0.9922], ["In", 0.0231, 0.7656, 0.009], ["In", 0.236, 0.532, 0.0022], ["In", 0.4945, 0.2699, 0.0156], ["In", 0.7289, 0.0432, 0.0031], ["In", 0.4871, 0.7713, 0.9923], ["In", 0.791, 0.4992, 0.9939], ["O", 0.8346, 0.739, 0.6521], ["O", 0.3353, 0.5679, 0.5077], ["O", 0.5499, 0.2592, 0.668], ["O", 0.8142, 0.4103, 0.5749], ["O", 0.6267, 0.9609, 0.7685], ["O", 0.8384, 0.9688, 0.814], ["O", 0.0933, 0.7099, 0.6138], ["O", 0.1983, 0.9541, 0.9481], ["Ga", 0.2893, 0.2267, 0.597], ["O", 0.9759, 0.66, 0.7698], ["O", 0.1424, 0.1743, 0.4651], ["Si", 0.517, 0.3228, 0.6288], ["O", 0.0603, 0.3805, 0.9195], ["Si", 0.122, 0.2619, 0.9156], ["Si", 0.1185, 0.6479, 0.6548], ["Si", 0.3789, 0.6312, 0.9198], ["O", 0.0547, 0.9645, 0.6284], ["O", 0.0691, 0.3341, 0.6534], ["O", 0.033, 0.0142, 0.8419], ["O", 0.6558, 0.0535, 0.5407], ["O", 0.6047, 0.8601, 0.8388], ["O", 0.6421, 0.0661, 0.8324], ["O", 0.5927, 0.0595, 0.6496], ["Si", 0.6681, 0.604, 0.7275], ["O", 0.5215, 0.4601, 0.9692], ["Si", 0.5875, 0.564, 0.9498], ["O", 0.4024, 0.1, 0.6841], ["O", 0.4453, 0.9946, 0.8127], ["Si", 0.6801, 0.0629, 0.7446], ["Ga", 0.762, 0.6156, 0.859], ["Si", 0.6349, 0.7782, 0.551], ["O", 0.7562, 0.6055, 0.4891], ["Si", 0.34, 0.1037, 0.5247], ["Si", 0.5732, 0.9669, 0.8123], ["O", 0.2469, 0.0111, 0.5287], ["O", 0.8795, 0.429, 0.6478], ["Ga", 0.7123, 0.3967, 0.8962], ["O", 0.2825, 0.2189, 0.541], ["O", 0.5794, 0.1263, 0.7248], ["Si", 0.8332, 0.7281, 0.6056], ["O", 0.4297, 0.8002, 0.6592], ["Si", 0.9375, 0.4204, 0.9284], ["O", 0.9336, 0.5495, 0.9418], ["Ga", 0.8878, 0.0774, 0.686], ["Ga", 0.0918, 0.5641, 0.7686], ["O", 0.3172, 0.719, 0.7421], ["O", 0.5047, 0.3937, 0.7967], ["O", 0.2298, 0.7346, 0.6701], ["Si", 0.6725, 0.8551, 0.8801], ["O", 0.44, 0.0663, 0.5533], ["Si", 0.176, 0.0175, 0.6347], ["Si", 0.6853, 0.4965, 0.4908], ["Si", 0.9805, 0.6793, 0.8168], ["O", 0.9088, 0.8141, 0.7167], ["O", 0.0727, 0.192, 0.8794], ["Si", 0.3526, 0.3112, 0.8761], ["Si", 0.4095, 0.4115, 0.9499], ["O", 0.716, 0.7346, 0.585], ["O", 0.6729, 0.4953, 0.8557], ["O", 0.8517, 0.1154, 0.5087], ["O", 0.183, 0.8534, 0.4829], ["O", 0.7123, 0.2566, 0.5377], ["O", 0.0099, 0.6485, 0.6814], ["O", 0.9653, 0.8028, 0.8332], ["O", 0.3138, 0.3044, 0.7733], ["O", 0.1638, 0.5272, 0.6427], ["Si", 0.2035, 0.5531, 0.5094], ["Si", 0.5309, 0.134, 0.6812], ["O", 0.7579, 0.1454, 0.7677], ["O", 0.2955, 0.7349, 0.5956], ["O", 0.6098, 0.1788, 0.9855], ["Si", 0.029, 0.647, 0.9411], ["O", 0.5888, 0.8719, 0.9172], ["O", 0.4267, 0.255, 0.6059], ["O", 0.5635, 0.8819, 0.5683], ["O", 0.6206, 0.3459, 0.6005], ["O", 0.7953, 0.6254, 0.7132], ["O", 0.4508, 0.9412, 0.9708], ["O", 0.4371, 0.3687, 0.9068], ["O", 0.6602, 0.1472, 0.472], ["O", 0.8592, 0.3957, 0.8927], ["O", 0.1111, 0.6374, 0.8213], ["Ga", 0.381, 0.0622, 0.8533], ["Si", 0.9658, 0.0997, 0.5334], ["O", 0.1179, 0.2524, 0.7437], ["O", 0.1332, 0.8459, 0.5569], ["O", 0.3256, 0.3974, 0.8414], ["Si", 0.2209, 0.2106, 0.7693], ["O", 0.8216, 0.1655, 0.8416], ["O", 0.3634, 0.33, 0.9821], ["O", 0.6101, 0.5032, 0.7026], ["O", 0.9994, 0.0073, 0.7068], ["O", 0.8425, 0.9906, 0.6407], ["O", 0.3707, 0.7338, 0.9486], ["O", 0.7587, 0.9587, 0.8815], ["Ga", 0.6977, 0.9624, 0.6593], ["Ga", 0.476, 0.5886, 0.5152], ["O", 0.0382, 0.0016, 0.5092], ["O", 0.5109, 0.9408, 0.497], ["O", 0.2758, 0.1063, 0.7475], ["O", 0.7397, 0.3394, 0.8027], ["O", 0.2, 0.8283, 0.8646], ["Si", 0.5038, 0.528, 0.6753], ["O", 0.385, 0.1289, 0.4817], ["Si", 0.1711, 0.7304, 0.576], ["O", 0.0141, 0.9253, 0.7745], ["O", 0.2663, 0.9195, 0.6295], ["O", 0.9055, 0.8341, 0.591], ["O", 0.3402, 0.5209, 0.7774], ["Si", 0.1521, 0.9253, 0.5194], ["Si", 0.5409, 0.985, 0.5398], ["O", 0.3137, 0.9159, 0.7129], ["O", 0.4075, 0.2045, 0.858], ["O", 0.1051, 0.2016, 0.9569], ["O", 0.591, 0.7122, 0.7144], ["O", 0.6408, 0.459, 0.5345], ["O", 0.8917, 0.3657, 0.9701], ["Si", 0.2985, 0.0484, 0.7065], ["O", 0.9317, 0.0444, 0.5739], ["Si", 0.2474, 0.8033, 0.7165], ["O", 0.1985, 0.1149, 0.605], ["O", 0.1854, 0.5649, 0.727], ["O", 0.5096, 0.6007, 0.9139], ["O", 0.1985, 0.351, 0.5914], ["O", 0.3563, 0.3749, 0.4591], ["Ga", 0.2427, 0.9199, 0.9006], ["O", 0.9326, 0.2537, 0.7832], ["O", 0.8901, 0.2156, 0.6695], ["O", 0.0916, 0.6331, 0.9017], ["Ga", 0.6403, 0.4481, 0.8022], ["Si", 0.8935, 0.4763, 0.6036], ["Si", 0.5529, 0.7485, 0.6698], ["Si", 0.0148, 0.3282, 0.7576], ["O", 0.2325, 0.048, 0.8665], ["O", 0.0195, 0.452, 0.591], ["O", 0.971, 0.7609, 0.9528], ["O", 0.5391, 0.6315, 0.648], ["Ga", 0.1491, 0.2997, 0.5364], ["O", 0.0593, 0.4279, 0.7828], ["O", 0.1938, 0.0632, 0.6782], ["Si", 0.6476, 0.1628, 0.9394], ["Si", 0.6951, 0.3658, 0.5628], ["O", 0.7044, 0.5075, 0.9375], ["Si", 0.8874, 0.702, 0.6931], ["O", 0.8798, 0.6063, 0.5972], ["O", 0.5497, 0.0858, 0.9211], ["O", 0.1489, 0.6046, 0.4685], ["O", 0.5585, 0.5353, 0.4745], ["O", 0.1545, 0.4306, 0.5121], ["O", 0.6662, 0.5721, 0.7729], ["Si", 0.0076, 0.8942, 0.7298], ["Si", 0.9635, 0.9268, 0.8171], ["O", 0.8934, 0.6025, 0.8389], ["O", 0.7458, 0.398, 0.4696], ["Si", 0.3749, 0.403, 0.7974], ["O", 0.2475, 0.2876, 0.9038], ["O", 0.7564, 0.0169, 0.7078], ["Si", 0.9354, 0.9542, 0.6079], ["O", 0.1088, 0.626, 0.9803], ["O", 0.6403, 0.8316, 0.6536], ["Si", 0.8102, 0.2315, 0.7995], ["Si", 0.3165, 0.8004, 0.636], ["O", 0.7039, 0.8185, 0.5137], ["Si", 0.7689, 0.0435, 0.8447], ["O", 0.1214, 0.8266, 0.7232], ["O", 0.6555, 0.2718, 0.9138], ["O", 0.3219, 0.6295, 0.8787], ["O", 0.0304, 0.2126, 0.5386], ["Si", 0.4976, 0.9653, 0.9271], ["Si", 0.7203, 0.1416, 0.5152], ["Ga", 0.1881, 0.6831, 0.866], ["O", 0.3268, 0.5204, 0.9464], ["O", 0.7275, 0.7367, 0.8841], ["O", 0.4681, 0.4375, 0.644], ["O", 0.3961, 0.5522, 0.7022], ["O", 0.758, 0.0923, 0.947], ["Si", 0.1241, 0.1073, 0.8484], ["O", 0.9546, 0.3717, 0.7179], ["O", 0.6125, 0.6572, 0.9809], ["Si", 0.1159, 0.417, 0.6208], ["O", 0.5422, 0.6853, 0.5431], ["Si", 0.9457, 0.3345, 0.673], ["Si", 0.3138, 0.5836, 0.7373], ["O", 0.3981, 0.9617, 0.8956], ["O", 0.1721, 0.1696, 0.8106], ["O", 0.1633, 0.6312, 0.5454]]}, "structure_after_r2scan": {"lattice_angstrom": [[12.219, 0.0, 0.0], [0.0, 12.219, 0.0], [0.0, 0.0, 34.384]], "sites_fractional": [["In", 0.0405, 0.0383, 0.4467], ["In", 0.2862, 0.2208, 0.4428], ["In", 0.0321, 0.5017, 0.4362], ["In", 0.2189, 0.7235, 0.4452], ["In", 0.5023, 0.021, 0.4528], ["In", 0.7235, 0.2447, 0.438], ["In", 0.458, 0.455, 0.4289], ["In", 0.7126, 0.7232, 0.4646], ["As", 0.1384, 0.3543, 0.3989], ["As", 0.3924, 0.1047, 0.3929], ["As", 0.1238, 0.8798, 0.4005], ["As", 0.3666, 0.6299, 0.3999], ["As", 0.6209, 0.3727, 0.3901], ["As", 0.8765, 0.1248, 0.4044], ["As", 0.6258, 0.8666, 0.4102], ["As", 0.876, 0.6326, 0.409], ["In", 0.9965, 0.2491, 0.3557], ["In", 0.2472, 0.9941, 0.3534], ["In", 0.9948, 0.7489, 0.3568], ["In", 0.2443, 0.4975, 0.3549], ["In", 0.4966, 0.2449, 0.3506], ["In", 0.7477, 0.9901, 0.3597], ["In", 0.505, 0.7558, 0.3578], ["In", 0.7612, 0.5098, 0.3564], ["As", 0.125, 0.125, 0.3109], ["As", 0.375, 0.375, 0.3109], ["As", 0.125, 0.625, 0.3109], ["As", 0.375, 0.875, 0.3109], ["As", 0.625, 0.125, 0.3109], ["As", 0.875, 0.375, 0.3109], ["As", 0.625, 0.625, 0.3109], ["As", 0.875, 0.875, 0.3109], ["In", 0.0, 0.0, 0.2665], ["In", 0.25, 0.25, 0.2665], ["In", 0.0, 0.5, 0.2665], ["In", 0.25, 0.75, 0.2665], ["In", 0.5, 0.0, 0.2665], ["In", 0.75, 0.25, 0.2665], ["In", 0.5, 0.5, 0.2665], ["In", 0.75, 0.75, 0.2665], ["As", 0.125, 0.375, 0.2221], ["As", 0.375, 0.125, 0.2221], ["As", 0.125, 0.875, 0.2221], ["As", 0.375, 0.625, 0.2221], ["As", 0.625, 0.375, 0.2221], ["As", 0.875, 0.125, 0.2221], ["As", 0.625, 0.875, 0.2221], ["As", 0.875, 0.625, 0.2221], ["In", 0.0, 0.25, 0.1777], ["In", 0.25, 0.0, 0.1777], ["In", 0.0, 0.75, 0.1777], ["In", 0.25, 0.5, 0.1777], ["In", 0.5, 0.25, 0.1777], ["In", 0.75, 0.0, 0.1777], ["In", 0.5, 0.75, 0.1777], ["In", 0.75, 0.5, 0.1777], ["As", 0.125, 0.125, 0.1333], ["As", 0.375, 0.375, 0.1333], ["As", 0.125, 0.625, 0.1333], ["As", 0.375, 0.875, 0.1333], ["As", 0.625, 0.125, 0.1333], ["As", 0.875, 0.375, 0.1333], ["As", 0.625, 0.625, 0.1333], ["As", 0.875, 0.875, 0.1333], ["In", 0.0024, 0.9969, 0.0899], ["In", 0.2445, 0.253, 0.0891], ["In", 0.9971, 0.5028, 0.0879], ["In", 0.251, 0.749, 0.0889], ["In", 0.5005, 0.9956, 0.0876], ["In", 0.7477, 0.2555, 0.0892], ["In", 0.5, 0.5063, 0.0875], ["In", 0.745, 0.7525, 0.0863], ["As", 0.1229, 0.3765, 0.0439], ["As", 0.3631, 0.119, 0.0467], ["As", 0.1417, 0.8905, 0.0453], ["As", 0.3777, 0.6336, 0.0424], ["As", 0.6425, 0.395, 0.0446], ["As", 0.8748, 0.1228, 0.0473], ["As", 0.6164, 0.8715, 0.0393], ["As", 0.8809, 0.6349, 0.0423], ["In", 0.0008, 0.2406, 0.0033], ["In", 0.2655, 0.0029, 0.9912], ["In", 0.0305, 0.7588, 0.0035], ["In", 0.2445, 0.5102, 0.0013], ["In", 0.4932, 0.2645, 0.0173], ["In", 0.7231, 0.0314, 0.0049], ["In", 0.483, 0.759, 0.9874], ["In", 0.792, 0.4958, 0.9921], ["O", 0.8001, 0.7234, 0.656], ["O", 0.3273, 0.5138, 0.5195], ["O", 0.5118, 0.2253, 0.6694], ["O", 0.7803, 0.3858, 0.5805], ["O", 0.5971, 0.9267, 0.7708], ["O", 0.8068, 0.9424, 0.819], ["O", 0.0631, 0.6777, 0.6154], ["O", 0.1794, 0.9267, 0.9506], ["Ga", 0.2484, 0.2055, 0.5973], ["O", 0.9337, 0.6311, 0.7801], ["O", 0.1327, 0.1718, 0.468], ["Si", 0.4763, 0.2912, 0.6308], ["O", 0.0564, 0.3424, 0.9291], ["Si", 0.1173, 0.2243, 0.9227], ["Si", 0.0807, 0.6233, 0.6581], ["Si", 0.3771, 0.6174, 0.9159], ["O", 0.023, 0.9366, 0.6311], ["O", 0.0336, 0.3058, 0.6611], ["O", 0.0024, 0.9944, 0.8458], ["O", 0.622, 0.029, 0.5417], ["O", 0.5736, 0.8303, 0.843], ["O", 0.6063, 0.0351, 0.8342], ["O", 0.56, 0.0257, 0.6524], ["Si", 0.632, 0.5742, 0.7297], ["O", 0.5306, 0.4415, 0.9629], ["Si", 0.5892, 0.5515, 0.9451], ["O", 0.3696, 0.0653, 0.688], ["O", 0.4133, 0.9588, 0.8137], ["Si", 0.6484, 0.0294, 0.7466], ["Ga", 0.7436, 0.5879, 0.8708], ["Si", 0.6082, 0.7475, 0.5533], ["O", 0.7477, 0.5777, 0.4925], ["Si", 0.3122, 0.072, 0.5253], ["Si", 0.5416, 0.9328, 0.8142], ["O", 0.2195, 0.9771, 0.5232], ["O", 0.842, 0.397, 0.6537], ["Ga", 0.7124, 0.3664, 0.8955], ["O", 0.2489, 0.1846, 0.5414], ["O", 0.5485, 0.0942, 0.7269], ["Si", 0.8024, 0.7004, 0.6098], ["O", 0.3907, 0.7726, 0.6664], ["Si", 0.9338, 0.3891, 0.9328], ["O", 0.9369, 0.5197, 0.9453], ["Ga", 0.8555, 0.044, 0.6887], ["Ga", 0.0514, 0.5373, 0.7756], ["O", 0.2826, 0.6911, 0.7454], ["O", 0.4757, 0.3712, 0.8035], ["O", 0.1892, 0.7118, 0.6745], ["Si", 0.6418, 0.8305, 0.8842], ["O", 0.4072, 0.0293, 0.5545], ["Si", 0.1439, 0.9921, 0.637], ["Si", 0.6728, 0.4714, 0.4943], ["Si", 0.9543, 0.6571, 0.8258], ["O", 0.8701, 0.7827, 0.7238], ["O", 0.0581, 0.1603, 0.8873], ["Si", 0.3365, 0.2808, 0.8788], ["Si", 0.4115, 0.399, 0.948], ["O", 0.6863, 0.7041, 0.5884], ["O", 0.6648, 0.4645, 0.8571], ["O", 0.8196, 0.0843, 0.5112], ["O", 0.1345, 0.8103, 0.4851], ["O", 0.6843, 0.2301, 0.5426], ["O", 0.972, 0.6279, 0.6845], ["O", 0.9405, 0.7831, 0.8397], ["O", 0.2844, 0.2827, 0.7778], ["O", 0.1262, 0.5019, 0.6517], ["Si", 0.1958, 0.5124, 0.5145], ["Si", 0.4971, 0.1005, 0.6835], ["O", 0.7262, 0.1114, 0.7701], ["O", 0.2672, 0.7046, 0.6013], ["O", 0.6008, 0.1625, 0.9876], ["Si", 0.036, 0.6139, 0.9421], ["O", 0.5602, 0.8505, 0.922], ["O", 0.3911, 0.2229, 0.6059], ["O", 0.5365, 0.8524, 0.5693], ["O", 0.581, 0.3219, 0.6031], ["O", 0.758, 0.5957, 0.7141], ["O", 0.4277, 0.9319, 0.9736], ["O", 0.427, 0.3392, 0.907], ["O", 0.6372, 0.1305, 0.4742], ["O", 0.8592, 0.3612, 0.8964], ["O", 0.0861, 0.6156, 0.8255], ["Ga", 0.3553, 0.0356, 0.8532], ["Si", 0.9347, 0.067, 0.5349], ["O", 0.0863, 0.2351, 0.7487], ["O", 0.1128, 0.8142, 0.5599], ["O", 0.2959, 0.3693, 0.8467], ["Si", 0.1897, 0.1908, 0.7732], ["O", 0.7812, 0.1411, 0.8448], ["O", 0.3617, 0.3362, 0.9851], ["O", 0.5706, 0.474, 0.7058], ["O", 0.9666, 0.9707, 0.7087], ["O", 0.8094, 0.9615, 0.6423], ["O", 0.3654, 0.7198, 0.9447], ["O", 0.7233, 0.9371, 0.8854], ["Ga", 0.6651, 0.9281, 0.6615], ["Ga", 0.4707, 0.5331, 0.5236], ["O", 0.0106, 0.9713, 0.5107], ["O", 0.4857, 0.9124, 0.4969], ["O", 0.2406, 0.0866, 0.7502], ["O", 0.7085, 0.3096, 0.8021], ["O", 0.1756, 0.7987, 0.8689], ["Si", 0.462, 0.4964, 0.6792], ["O", 0.3619, 0.1035, 0.4832], ["Si", 0.1471, 0.6961, 0.579], ["O", 0.9781, 0.9045, 0.7786], ["O", 0.233, 0.8924, 0.6335], ["O", 0.8763, 0.8036, 0.5937], ["O", 0.3108, 0.4978, 0.7833], ["Si", 0.1223, 0.8897, 0.5211], ["Si", 0.5116, 0.9537, 0.5405], ["O", 0.2685, 0.8912, 0.7182], ["O", 0.3875, 0.1766, 0.8577], ["O", 0.1092, 0.1646, 0.9649], ["O", 0.5547, 0.6824, 0.7181], ["O", 0.6124, 0.435, 0.5377], ["O", 0.8809, 0.3438, 0.9745], ["Si", 0.261, 0.0234, 0.7099], ["O", 0.9028, 0.0133, 0.5758], ["Si", 0.2086, 0.7752, 0.7213], ["O", 0.1677, 0.0837, 0.6054], ["O", 0.1477, 0.5353, 0.7353], ["O", 0.5081, 0.5883, 0.9103], ["O", 0.1845, 0.3353, 0.6059], ["O", 0.3673, 0.3537, 0.4603], ["Ga", 0.2229, 0.8935, 0.9028], ["O", 0.9018, 0.2177, 0.7874], ["O", 0.8559, 0.1842, 0.6753], ["O", 0.1052, 0.5831, 0.9054], ["Ga", 0.6139, 0.4224, 0.8052], ["Si", 0.8626, 0.4464, 0.6102], ["Si", 0.5138, 0.7182, 0.674], ["Si", 0.978, 0.3019, 0.763], ["O", 0.208, 0.0168, 0.8665], ["O", 0.9887, 0.4213, 0.599], ["O", 0.9793, 0.732, 0.9481], ["O", 0.4949, 0.6017, 0.6523], ["Ga", 0.1222, 0.2436, 0.5162], ["O", 0.0132, 0.4021, 0.7898], ["O", 0.1596, 0.0416, 0.6802], ["Si", 0.6357, 0.1432, 0.9413], ["Si", 0.6632, 0.3391, 0.5677], ["O", 0.7093, 0.503, 0.9308], ["Si", 0.8494, 0.6775, 0.6965], ["O", 0.8486, 0.5772, 0.6053], ["O", 0.535, 0.0686, 0.9236], ["O", 0.158, 0.5716, 0.4721], ["O", 0.5501, 0.5121, 0.477], ["O", 0.1361, 0.3935, 0.5135], ["O", 0.6349, 0.5436, 0.775], ["Si", 0.9713, 0.8627, 0.7349], ["Si", 0.9334, 0.9046, 0.8219], ["O", 0.8806, 0.5838, 0.8548], ["O", 0.7351, 0.3677, 0.4776], ["Si", 0.3457, 0.3799, 0.8025], ["O", 0.2415, 0.2484, 0.91], ["O", 0.7242, 0.9823, 0.71], ["Si", 0.9046, 0.9244, 0.6104], ["O", 0.1114, 0.6056, 0.9829], ["O", 0.6009, 0.7996, 0.6565], ["Si", 0.7766, 0.2, 0.8012], ["Si", 0.281, 0.7734, 0.6412], ["O", 0.6817, 0.7892, 0.5172], ["Si", 0.7329, 0.0176, 0.8477], ["O", 0.0829, 0.7903, 0.731], ["O", 0.6439, 0.2534, 0.9164], ["O", 0.3211, 0.6145, 0.8746], ["O", 0.0007, 0.1795, 0.5363], ["Si", 0.4753, 0.9524, 0.9299], ["Si", 0.6908, 0.1179, 0.5182], ["Ga", 0.1789, 0.6533, 0.8669], ["O", 0.3311, 0.5081, 0.9434], ["O", 0.7, 0.715, 0.8899], ["O", 0.4288, 0.4046, 0.6482], ["O", 0.3555, 0.5195, 0.7069], ["O", 0.7463, 0.0729, 0.9481], ["Si", 0.0985, 0.0821, 0.8522], ["O", 0.9134, 0.3424, 0.724], ["O", 0.6096, 0.6414, 0.978], ["Si", 0.0866, 0.3885, 0.6293], ["O", 0.5173, 0.6558, 0.5437], ["Si", 0.9097, 0.3043, 0.679], ["Si", 0.2768, 0.5554, 0.7428], ["O", 0.3764, 0.9471, 0.8984], ["O", 0.1426, 0.1502, 0.8151], ["O", 0.148, 0.5963, 0.5483]]}, "definitions": "The barrier for holes is the channel's valence edge less the insulator's, and that for electrons is the insulator's conduction edge less the channel's. By our own rule, the glass's valence edge passes over one filled level for every 20 anions, which in oxides usually puts it 0.2 to 0.7 eV under the highest, and with nitrogen can put it further. Its conduction edge passes over up to as many empty levels that are spread over fewer than ten atoms.", "run_times": ["r²SCAN and HSE06 on the channel's crystal in our DFT code (8 atoms): 52 s on 16 vCPUs (AMD EPYC).", "melt, quench and vibrations of the glass with PET-MAD, 6 runs (116 atoms): 928 to 2,333 s each on 4 vCPUs (AMD EPYC, Intel Xeon).", "r²SCAN relaxation of the glass in our DFT code, 6 runs (116 atoms): 116 to 770 s each on 16 vCPUs (AMD EPYC, Intel Xeon).", "levels of the glass in our DFT code, once with HSE06 and twice with dielectric-dependent PBE0, 6 runs (116 atoms): 387 to 1,150 s each on 16 vCPUs (AMD EPYC, Intel Xeon).", "melt and quench of the insulator on the channel with PET-MAD, 10 runs (274 atoms): 625 to 1,544 s each on 16 vCPUs (AMD EPYC, Intel Xeon).", "r²SCAN relaxation of the stack in our DFT code, 10 runs (274 atoms): 348 to 526 s each on 16 vCPUs (AMD EPYC, Intel Xeon)."]}